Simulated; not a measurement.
{"formula": "La2CuAl7", "space_group": "P-4m2", "property": "relaxed structure and formation energy", "method": {"name": "r²SCAN", "program": "dft", "known_error": "On alloys and other crystals with few anions or none in our tests, it missed measured formation enthalpies by 0.05 eV per atom and volumes by 1.5% on average. Its competing phases and elements may have used any of our builds. Put on one zero, their energies agreed within 0.13 meV per atom in nine of ten, but about one magnetic run in fifty ended in another state."}, "notes": ["A learned potential took the relaxation's first steps, and DFT finished it. No distortion of lower symmetry was looked for, except any that an order of spins or orbitals brings, so the crystal may be unstable against one.", "The hull is built from a list of measured and predicted phases of these elements, in the same method. Most of those were relaxed by a learned potential and then loosely by DFT, which in a few left the potential's cell as it was.", "In our tests the cohesive energies of 22 transition metals missed by 0.4 eV per atom on average, and a compound carries its elements' errors in proportion.", "The states at the Fermi level are averaged over about 0.1 eV.", "A label such as Al1 counts that element's sites, in the structure's order.", "The formation energy is relative to double hcp La, fcc Cu and fcc Al."], "values": {"formation_energy_eV_per_atom": -0.417, "energy_above_hull_meV_per_atom": 41, "cohesive_energy_eV_per_atom": 4.11, "band_gap_eV": 0.0, "states_at_fermi_level_per_eV_per_atom": 0.28, "unenhanced_sommerfeld_coefficient_mJ_per_K2_per_mol_of_atoms": 0.65, "density_g_per_cm3": 4.29, "volume_Å3_per_atom": 20.51, "magnetic_order": "none", "dimensions_of_bonding": 3, "is_polar": false, "nearest_neighbours_Å": {"Al–Al": 2.56, "Cu–Al": 2.56, "La–Al": 3.3}, "neighbours": {"La": "14 Al at 3.30 to 3.52 Å and 2 Cu at 3.46 Å", "Cu": "8 Al (4 at 2.56 and 4 at 3.06 Å) and 4 La at 3.46 Å [distorted cuboctahedron]", "Al1": "4 Al at 2.56 Å, 4 Cu at 3.06 Å and 4 La at 3.46 Å [distorted cuboctahedron]", "Al2 and Al3": "8 Al (4 at 2.65 and 4 at 3.06 Å) and 4 La at 3.52 Å [distorted cuboctahedron]", "Al4": "5 Al (1 at 2.56 and 4 at 2.65 Å) and 4 La at 3.30 Å", "Al5": "2 Cu at 2.56 Å, 3 Al at 2.56 Å and 4 La at 3.34 Å"}, "lowest_mixture_of_other_formulas": [{"formula": "LaAl3", "space_group": "P6_3/mmc", "share_of_atoms": 0.6, "formation_energy_eV_per_atom": -0.481, "structure_is_from": "the Materials Project"}, {"formula": "LaCu2Al5", "space_group": "Immm", "share_of_atoms": 0.4, "formation_energy_eV_per_atom": -0.417, "structure_is_from": "Alexandria"}], "energy_above_that_mixture_meV_per_atom": 39}, "structure": {"cell": {"a": 4.329, "c": 10.945}, "sites": [["La", "2g", 0, 0.5, 0.2465], ["Cu", "1a", 0, 0, 0], ["Al", "1b", 0.5, 0.5, 0], ["Al", "1c", 0.5, 0.5, 0.5], ["Al", "1d", 0, 0, 0.5], ["Al", "2g", 0, 0.5, 0.6404], ["Al", "2g", 0, 0.5, 0.8747]], "relaxed_in": "r²SCAN", "before_relaxation": {"source": "a calculated one from the Alexandria database", "space_group": "P-4m2", "cell": {"a": 4.347, "c": 10.935}, "sites": [["La", "2g", 0, 0.5, 0.2462], ["Cu", "1a", 0, 0, 0], ["Al", "1b", 0.5, 0.5, 0], ["Al", "1c", 0.5, 0.5, 0.5], ["Al", "1d", 0, 0, 0.5], ["Al", "2g", 0, 0.5, 0.6401], ["Al", "2g", 0, 0.5, 0.8744]]}}, "notes_on_the_results": {"notes": ["The crystal lies 41 meV per atom above another structure of this formula, one from the Materials Project in space group P4mm. That structure has a formation energy of −0.457 eV per atom and 20.3 Å³ per atom, and is listed with 10 atoms in its primitive cell. On its own mesh of k-points, that structure's gap is zero in r²SCAN.", "No lower state came from starting with parallel or opposed spins.", "It has no gap, as the valence and conduction bands overlap, by at least 0.45 eV."]}, "run_times": {"relaxation_and_ground_state": ["The learned potential PET-MAD, first guess at the structure, which DFT may not use (10 atoms): 12 s on 4 vCPUs (AMD EPYC).", "r²SCAN single point, 8 runs (10 atoms): from 11 s (192 k-points, light settings) to 42 s (192 k-points, spin-polarised, light settings) on 4 vCPUs (Intel Xeon), summing to 3.0 min.", "r²SCAN single point, 4 runs (20 atoms, spin-polarised, light settings): from 18 s (98 k-points) to 34 s (96 k-points) on 16 vCPUs (Intel Xeon), summing to 99 s.", "r²SCAN relaxation (10 atoms, 196 k-points, 5 steps): 17 s on 16 vCPUs (Intel Xeon).", "r²SCAN single point with band energies, 2 runs (10 atoms, 256 k-points): 12 s (bands at 121 k-points) and 14 s (bands at 355 k-points) on 16 vCPUs.", "r²SCAN single point with band energies, 2 runs (10 atoms, 256 k-points): 18 s (bands at 18 k-points) and 22 s (bands at 28 k-points) on 4 vCPUs (Intel Xeon).", "Together these used 53 vCPU-minutes."]}}